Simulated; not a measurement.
{"series": "Capture at the levels of C_O in polar orthorhombic HfO₂", "what_changes": "the charge", "about": "These values are gathered from the members' own records, and the series may have further members that aren't given here. A pair of members is compared in the methods that have both. The methods disagree on it if two put it in opposite orders, each by more than any stated margin, and it's otherwise too close to tell if one is within that margin. Signs are counted likewise. A percentage is null where the mean size is within the margin. Agreement between methods doesn't show that they're right.", "quantities": [{"quantity": "the level above the valence band, in eV", "methods_and_checks": ["DFT, in supercells of 120 to 224 sites, with the screened hybrid HSE06, r²SCAN with 1/ε∞ of exact exchange (DD-r²SCAN), the middle-range hybrid HISS and plain r²SCAN. Each has its own band edges and its own curves, along the line between the two charges' minima. A small v is a vacancy. HSE06's levels passed their lab check, missing 55 measured ones, mostly in Si, Ge and GaN, by 0.13 eV on average (10% of the gap), while HISS's and r²SCAN's failed it. HSE06's differences within a host missed by 0.14 eV, nearly their own mean size, its only three in oxides were about 0.4 eV too shallow, and no gate oxide or silicon nitride was checked."], "members": [{"member": "(+5/+4)", "note": "It lies on site 2 of O's 2 kinds (4 Hf at a mean 2.18 Å in the crystal). +5 is never the stable charge. Its own record has further notes. At charges of +5 and above the search for structures is much less sure in this polar host. In C_O(+5), C has left its site. In C_O(+4), C has left its site.", "DD-r²SCAN": 2.01, "HISS": 2.17}, {"member": "(+3/+2)", "note": "It lies on site 2 of O's 2 kinds (4 Hf at a mean 2.18 Å in the crystal). Its own record has further notes. In C_O(+3), C has left its site. In C_O(+2), C has left its site.", "HSE06": 2.92, "DD-r²SCAN": 3.39, "HISS": 3.56, "r²SCAN": 2.15}, {"member": "(+1/0)", "note": "It lies on site 1 of O's 2 kinds (3 Hf at a mean 2.10 Å in the crystal). Its own record has further notes.", "HSE06": 3.04, "DD-r²SCAN": 3.51, "HISS": 3.72, "r²SCAN": 2.27}, {"member": "(0/-1)", "note": "It lies on site 1 of O's 2 kinds (3 Hf at a mean 2.10 Å in the crystal). Its own record has further notes.", "HSE06": 3.13, "DD-r²SCAN": 3.35, "HISS": 3.64, "r²SCAN": 2.15}, {"member": "(-1/-2)", "note": "It lies on site 2 of O's 2 kinds (4 Hf at a mean 2.18 Å in the crystal).", "HSE06": 3.1, "DD-r²SCAN": 3.59, "HISS": 3.81, "r²SCAN": 2.37}]}, {"quantity": "the mean of the two charges' relaxation energies, in eV", "methods_and_checks": ["DFT, in supercells of 120 to 224 sites, with the screened hybrid HSE06, r²SCAN with 1/ε∞ of exact exchange (DD-r²SCAN), the middle-range hybrid HISS and plain r²SCAN. Each has its own band edges and its own curves, along the line between the two charges' minima. A small v is a vacancy. These missed their lab check: 20 in HSE06, mostly in GaN, were too large by 0.17 eV on average (53% of their mean), as an offset and not a factor, though changes within a host were good to 28%."], "members": [{"member": "(+5/+4)", "note": "It lies on site 2 of O's 2 kinds (4 Hf at a mean 2.18 Å in the crystal). +5 is never the stable charge. Its own record has further notes. At charges of +5 and above the search for structures is much less sure in this polar host. In C_O(+5), C has left its site. In C_O(+4), C has left its site.", "HSE06": 1.61, "DD-r²SCAN": 1.68, "HISS": 1.75, "r²SCAN": 1.49}, {"member": "(+3/+2)", "note": "It lies on site 2 of O's 2 kinds (4 Hf at a mean 2.18 Å in the crystal). Its own record has further notes. In C_O(+3), C has left its site. In C_O(+2), C has left its site.", "HSE06": 1.19, "DD-r²SCAN": 1.23, "HISS": 1.27}, {"member": "(+1/0)", "note": "It lies on site 1 of O's 2 kinds (3 Hf at a mean 2.10 Å in the crystal). Its own record has further notes.", "HSE06": 1.14, "DD-r²SCAN": 1.17, "r²SCAN": 1.09}, {"member": "(0/-1)", "note": "It lies on site 1 of O's 2 kinds (3 Hf at a mean 2.10 Å in the crystal). Its own record has further notes. HSE06's and r²SCAN's rest on an extended curve.", "HSE06": 2.35, "DD-r²SCAN": 2.34, "HISS": 2.41, "r²SCAN": 2.18}, {"member": "(-1/-2)", "note": "It lies on site 2 of O's 2 kinds (4 Hf at a mean 2.18 Å in the crystal).", "HSE06": 1.07, "HISS": 1.14}]}, {"quantity": "the classical barrier to capturing an electron, in eV, where the level is in the gap and the curves give one under 2.5", "methods_and_checks": ["DFT, in supercells of 120 to 224 sites, with the screened hybrid HSE06, r²SCAN with 1/ε∞ of exact exchange (DD-r²SCAN), the middle-range hybrid HISS and plain r²SCAN. Each has its own band edges and its own curves, along the line between the two charges' minima. A small v is a vacancy. These missed their lab check: half of 16 in HSE06 were 0.12 to 2.3 eV where the measured activation energy is under 0.09, so a high one doesn't show that the real capture is slow."], "members": [{"member": "(+5/+4)", "note": "It lies on site 2 of O's 2 kinds (4 Hf at a mean 2.18 Å in the crystal). +5 is never the stable charge. Its own record has further notes. At charges of +5 and above the search for structures is much less sure in this polar host. In C_O(+5), C has left its site. In C_O(+4), C has left its site. r²SCAN's rests on an extended curve."}, {"member": "(+3/+2)", "note": "It lies on site 2 of O's 2 kinds (4 Hf at a mean 2.18 Å in the crystal). Its own record has further notes. In C_O(+3), C has left its site. In C_O(+2), C has left its site."}, {"member": "(+1/0)", "note": "It lies on site 1 of O's 2 kinds (3 Hf at a mean 2.10 Å in the crystal). Its own record has further notes."}, {"member": "(0/-1)", "note": "It lies on site 1 of O's 2 kinds (3 Hf at a mean 2.10 Å in the crystal). Its own record has further notes. HSE06's, DD-r²SCAN's, HISS's and r²SCAN's rest on an extended curve.", "HSE06": 0.03, "DD-r²SCAN": 0.0, "HISS": 0.03, "r²SCAN": 0.03}, {"member": "(-1/-2)", "note": "It lies on site 2 of O's 2 kinds (4 Hf at a mean 2.18 Å in the crystal)."}]}, {"quantity": "the classical barrier to capturing a hole, in eV, where the level is in the gap and the curves give one under 2.5", "methods_and_checks": ["DFT, in supercells of 120 to 224 sites, with the screened hybrid HSE06, r²SCAN with 1/ε∞ of exact exchange (DD-r²SCAN), the middle-range hybrid HISS and plain r²SCAN. Each has its own band edges and its own curves, along the line between the two charges' minima. A small v is a vacancy. These missed their lab check: half of 16 in HSE06 were 0.12 to 2.3 eV where the measured activation energy is under 0.09, so a high one doesn't show that the real capture is slow."], "members": [{"member": "(+5/+4)", "note": "It lies on site 2 of O's 2 kinds (4 Hf at a mean 2.18 Å in the crystal). +5 is never the stable charge. Its own record has further notes. At charges of +5 and above the search for structures is much less sure in this polar host. In C_O(+5), C has left its site. In C_O(+4), C has left its site.", "HSE06": 0.0, "DD-r²SCAN": 0.03, "HISS": 0.04, "r²SCAN": 0.07}, {"member": "(+3/+2)", "note": "It lies on site 2 of O's 2 kinds (4 Hf at a mean 2.18 Å in the crystal). Its own record has further notes. In C_O(+3), C has left its site. In C_O(+2), C has left its site."}, {"member": "(+1/0)", "note": "It lies on site 1 of O's 2 kinds (3 Hf at a mean 2.10 Å in the crystal). Its own record has further notes. HSE06's, DD-r²SCAN's, HISS's and r²SCAN's rest on an extended curve."}, {"member": "(0/-1)", "note": "It lies on site 1 of O's 2 kinds (3 Hf at a mean 2.10 Å in the crystal). Its own record has further notes. HSE06's is not found, as the level stops moving."}, {"member": "(-1/-2)", "note": "It lies on site 2 of O's 2 kinds (4 Hf at a mean 2.18 Å in the crystal). HSE06's, DD-r²SCAN's, HISS's and r²SCAN's rest on an extended curve."}]}]}